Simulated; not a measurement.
{"formula": "W2Cr4Al3C3", "space_group": "C2/c", "property": "orbital make-up of the electronic states", "method": {"name": "r²SCAN, with Löwdin's projections of the states", "program": "our DFT code", "known_error": "In our tests on 61 crystals, our DFT code and VASP agreed within 0.05 eV on a centre and 1 point on a share nine times in ten, but another choice of orbitals often changes a share by 10 to 60% of itself, and typically moves a centre by 0.1 eV, or by 0.3 for an early metal's d and 0.7 for a metal's p."}, "notes": ["Our DFT code projects the states on free atoms' orbitals, made orthogonal by Löwdin's method, and our own script averages over energy, so counts and shares are approximate.", "A shell's centre is the mean energy of the middle 80% of its filled states, over all its element's atoms, and its marks are the means around their 10% and 90% points. Its count includes its share of the bonds, so a formally empty shell has one too.", "Energies are from the Fermi level, and states are counted down to −17 eV. A shell may have gaps between its marks, so its centre is a mean and needn't be a level. Weight in a distant band can pull a mark far out, and the centre too.", "Densities of states are of both spins, and are converged to about 5%, except beside narrow peaks and in dips. Those at the Fermi level are averaged over about 0.1 eV, so beside a steep edge they take in its tail.", "The rest of the states lies in shells that aren't named, such as most elements' outer s, or in no orbital, as between the atoms. Most metals' empty p shells aren't projected on, so their neighbours' counts and shares take in part of that weight.", "These states are calculated without spin–orbit coupling, which would split W 5d.", "The remaining notes are on the crystal's structure and ground state.", "r²SCAN puts the magnetic metals Cr, Fe and Co too low in energy beside many of their compounds, so one that has been made can seem unstable, most of all where that element is among its competing phases.", "r²SCAN can give a metal moments that are too large, or that the real one lacks, and can choose the wrong order."], "values": {"filled_shells": {"W 5d": {"electrons_per_atom": 4.9, "centre_eV": -3.93, "lower_mark_eV": -8.6, "upper_mark_eV": -0.9}, "Cr 3d": {"electrons_per_atom": 5.1, "centre_eV": -2.67, "lower_mark_eV": -6.4, "upper_mark_eV": -0.5}, "Al 3p": {"electrons_per_atom": 2.2, "centre_eV": -4.02, "lower_mark_eV": -8.0, "upper_mark_eV": -1.7}, "C 2p": {"electrons_per_atom": 3.2, "centre_eV": -5.47, "lower_mark_eV": -7.3, "upper_mark_eV": -3.2}}, "states_at_the_fermi_level_per_eV_per_atom": 0.48, "mean_states_per_eV_per_atom_in_ranges_from_the_fermi_level": {"−1.5 to 0 eV": 0.51, "−0.3 to 0 eV": 0.43, "0 to 0.3 eV": 0.49, "0 to 1.5 eV": 0.66}, "shares_at_the_fermi_level_percent": {"Cr 3d": 67, "W 5d": 20, "Al 3p": 5, "C 2p": 5, "the rest": 4}, "states_at_the_fermi_level_per_eV_per_atom_of_its_element": {"W 5d": 0.56, "Cr 3d": 0.96, "Al 3p": 0.095, "C 2p": 0.094}}, "structure": {"cell": {"a": 8.769, "b": 5.076, "c": 13.187, "beta": 102.78}, "sites": [["W", "8f", 0.0527, 0.0875, 0.9066], ["Cr", "8f", 0.1113, 0.4124, 0.0852], ["Cr", "8f", 0.2197, 0.4105, 0.4146], ["Al", "4e", 0, 0.5447, 0.25], ["Al", "8f", 0.1835, 0.0983, 0.2499], ["C", "4c", 0.25, 0.25, 0], ["C", "8f", 0.0851, 0.2521, 0.5005]], "relaxed_in": "r²SCAN", "starting_structure": "a calculated one from the Open Quantum Materials Database"}, "ground_state": {"method": "r²SCAN", "program": "our DFT code", "energy_above_hull_meV_per_atom": 84, "magnetic_order": "antiferromagnetic"}, "notes_on_the_results": {"notes": ["Within 1.5 eV of the Fermi level the density of states, per eV and atom and averaged over about 0.1 eV, is highest (0.79) at +1.10 eV. Within 1.5 eV of the Fermi level it is lowest (0.41) at −0.20 eV."]}, "run_times": {"this_property": ["Our DFT code, r²SCAN single point with density of states (48 atoms, 84 k-points, 520-point k-mesh for the density of states, spin-polarised): 7.2 min on 16 vCPUs (Intel Xeon)."]}}